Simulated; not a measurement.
{"formula": "Fe3Co", "space_group": "I4/mmm", "property": "orbital make-up of the electronic states", "method": {"name": "r²SCAN, with Löwdin's projections of the states", "program": "our DFT code", "known_error": "In our tests on 61 crystals, our DFT code and VASP agreed within 0.05 eV on a centre and 1 point on a share nine times in ten, but another choice of orbitals often changes a share by 10 to 60% of itself, and typically moves a centre by 0.1 eV, or by 0.3 for an early metal's d and 0.7 for a metal's p."}, "notes": ["Our DFT code projects the states on free atoms' orbitals, made orthogonal by Löwdin's method, and our own script averages over energy, so counts and shares are approximate.", "A shell's centre is the mean energy of the middle 80% of its filled states, over all its element's atoms, and its marks are the means around their 10% and 90% points. Its count includes its share of the bonds, so a formally empty shell has one too.", "Energies are from the Fermi level, and states are counted down to −12 eV. A shell may have gaps between its marks, so its centre is a mean and needn't be a level. Weight in a distant band can pull a mark far out, and the centre too.", "Densities of states are of both spins, and are converged to about 5%, except beside narrow peaks and in dips. Those at the Fermi level are averaged over about 0.1 eV, so beside a steep edge they take in its tail.", "The rest of the states lies in shells that aren't named, such as most elements' outer s, or in no orbital, as between the atoms. Most metals' empty p shells aren't projected on, so their neighbours' counts and shares take in part of that weight.", "The remaining notes are on the crystal's structure and ground state.", "r²SCAN puts the magnetic metals Cr, Fe and Co too low in energy beside many of their compounds, so one that has been made can seem unstable, most of all where that element is among its competing phases.", "r²SCAN can give a metal moments that are too large, or that the real one lacks, and can choose the wrong order."], "caution": "The crystal's structure or ground state is in some doubt; see the notes after the results.", "values": {"filled_shells": {"Fe 3d": {"electrons_per_atom": 6.8, "centre_eV": -2.53, "lower_mark_eV": -4.7, "upper_mark_eV": -0.8}, "Co 3d": {"electrons_per_atom": 7.8, "centre_eV": -2.62, "lower_mark_eV": -4.6, "upper_mark_eV": -1.2}}, "states_at_the_fermi_level_per_eV_per_atom": 0.35, "mean_states_per_eV_per_atom_in_ranges_from_the_fermi_level": {"−1.5 to 0 eV": 1.19, "−0.3 to 0 eV": 0.43, "0 to 0.3 eV": 0.37, "0 to 1.5 eV": 0.58}, "shares_at_the_fermi_level_percent": {"Fe 3d": 66, "Co 3d": 16, "the rest": 19}, "states_at_the_fermi_level_per_eV_per_atom_of_its_element": {"Fe 3d": 0.3, "Co 3d": 0.22}}, "structure": {"cell": {"a": 4.018, "c": 11.35}, "sites": [["Fe", "4c", 0, 0.5, 0], ["Fe", "4d", 0, 0.5, 0.25], ["Fe", "4e", 0, 0, 0.1237], ["Co", "4e", 0, 0, 0.3742]], "relaxed_in": "r²SCAN", "starting_structure": "a calculated one from the Alexandria database"}, "ground_state": {"method": "r²SCAN", "program": "our DFT code", "energy_above_hull_meV_per_atom": 11, "magnetic_order": "ferromagnetic"}, "notes_on_the_results": {"notes": ["Within 1.5 eV of the Fermi level the density of states, per eV and atom and averaged over about 0.1 eV, is highest (2.07) at the lower end of that range. Within 1.5 eV of the Fermi level it is lowest (0.23) at +0.50 eV.", "The remaining notes are on the crystal's structure and ground state.", "Another structure of this formula, one from the Materials Project in space group P4/mmm, lies 6 meV per atom below the crystal."]}, "run_times": {"this_property": ["Our DFT code, r²SCAN single point with density of states (8 atoms, 9×9×9 k-mesh, 17×17×17 k-mesh for the density of states, spin-polarised): 42 s on 16 vCPUs (AMD EPYC)."]}}